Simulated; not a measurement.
{"formula": "Mg3Rh3CuGa2", "space_group": "P-62m", "property": "orbital make-up of the electronic states", "method": {"name": "r²SCAN, with Löwdin's projections of the states", "program": "our DFT code", "known_error": "In our tests on 61 crystals, our DFT code and VASP agreed within 0.05 eV on a centre and 1 point on a share nine times in ten, but another choice of orbitals often changes a share by 10 to 60% of itself, and typically moves a centre by 0.1 eV, or by 0.3 for an early metal's d and 0.7 for a metal's p."}, "notes": ["Our DFT code projects the states on free atoms' orbitals, made orthogonal by Löwdin's method, and our own script averages over energy, so counts and shares are approximate.", "A shell's centre is the mean energy of the middle 80% of its filled states, over all its element's atoms, and its marks are the means around their 10% and 90% points. Its count includes its share of the bonds, so a formally empty shell has one too.", "Energies are from the Fermi level, and states are counted down to −12 eV, or −17 for Ga 4s and Ga 4p. A shell may have gaps between its marks, so its centre is a mean and needn't be a level. Weight in a distant band can pull a mark far out, and the centre too.", "Densities of states are of both spins, and are converged to about 5%, except beside narrow peaks and in dips. Those at the Fermi level are averaged over about 0.1 eV, so beside a steep edge they take in its tail.", "The rest of the states lies in shells that aren't named, such as most elements' outer s, or in no orbital, as between the atoms. Most metals' empty p shells aren't projected on, so their neighbours' counts and shares take in part of that weight."], "values": {"filled_shells": {"Rh 4d": {"electrons_per_atom": 8.6, "centre_eV": -2.33, "lower_mark_eV": -4.2, "upper_mark_eV": -1.0}, "Cu 3d": {"electrons_per_atom": 9.9, "centre_eV": -3.33, "lower_mark_eV": -4.0, "upper_mark_eV": -2.1}, "Ga 4s": {"electrons_per_atom": 1.2, "centre_eV": -7.21, "lower_mark_eV": -9.2, "upper_mark_eV": -3.0}, "Ga 4p": {"electrons_per_atom": 2.5, "centre_eV": -3.55, "lower_mark_eV": -6.7, "upper_mark_eV": -0.9}}, "states_at_the_fermi_level_per_eV_per_atom": 0.3, "mean_states_per_eV_per_atom_in_ranges_from_the_fermi_level": {"−1.5 to 0 eV": 0.69, "−0.3 to 0 eV": 0.31, "0 to 0.3 eV": 0.29, "0 to 1.5 eV": 0.31}, "shares_at_the_fermi_level_percent": {"Rh 4d": 47, "Ga 4p": 21, "Ga 4s": 3, "Cu 3d": 1, "the rest": 28}, "states_at_the_fermi_level_per_eV_per_atom_of_its_element": {"Rh 4d": 0.42, "Cu 3d": 0.035, "Ga 4s": 0.038, "Ga 4p": 0.27}}, "structure": {"cell": {"a": 7.202, "c": 2.909}, "sites": [["Mg", "3f", 0.28, 0, 0], ["Rh", "3g", 0.617, 0, 0.5], ["Cu", "1b", 0, 0, 0.5], ["Ga", "2c", "1/3", "2/3", 0]], "relaxed_in": "r²SCAN", "starting_structure": "a calculated one from the Alexandria database"}, "ground_state": {"method": "r²SCAN", "program": "our DFT code", "energy_above_hull_meV_per_atom": 109, "magnetic_order": "none"}, "notes_on_the_results": {"notes": ["Within 1.5 eV of the Fermi level the density of states, per eV and atom and averaged over about 0.1 eV, is highest (1.61) at −1.45 eV. It stays above half of that from −2.43 to −0.98 eV, which reaches beyond those 1.5 eV. Within 1.5 eV of the Fermi level it is lowest (0.26) at +0.50 eV."]}, "run_times": {"this_property": ["Our DFT code, r²SCAN single point with density of states (9 atoms, 432 k-points, 2,783-point k-mesh for the density of states): 33 s on 16 vCPUs (Intel Xeon)."]}}